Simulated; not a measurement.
{"formula": "K5V3F14", "space_group": "Cccm", "property": "electronic permittivity and Born charges", "method": {"name": "HSE06 perturbation theory, with the ions held, on the structure from r²SCAN+U (U = 1 eV on V), in its magnetic order", "program": "dft", "known_error": "In our tests of HSE06 on 15 magnetic insulators, beside four in which it gave no value or didn't finish, the electronic permittivity was typically 6% from the measured one, and no crystal's mean error was much over 10%, except in two compounds of Eu, whose values were 20 and 51% too high."}, "notes": ["The indices and the reflectance, at normal incidence, hold well below the gap and above the vibrations, and the polarisability is by Clausius and Mossotti's relation. A single permittivity is a mean over directions, and the single index and the reflectance follow from the mean electronic permittivity. The principal indices are listed lowest first, and the birefringence is their spread.", "Tensors have x along a and y in the plane of a and b, and a Born tensor is that of the atom at its site's listed position, with a row for each direction of the field. An element's sites are numbered in the structure's order.", "The structure's stability wasn't tested in HSE06.", "The remaining notes are on the crystal's structure and ground state.", "The crystal's structure is within 0.1 Å of space group P4/mnc.", "In our tests on five chlorides and bromides, the gap in r²SCAN with a U was up to 1.5 eV too narrow. We have tested no fluoride, whose gap may be several eV too narrow.", "r²SCAN+U can choose the wrong magnetic order, or give one to a crystal that really has none.", "With a U, an order of the d orbitals can distort a crystal far more than it really does."], "caution": "The crystal's structure or ground state is in some doubt; see the notes after the results.", "values": {"electronic_permittivity": 2.09, "refractive_index": 1.45, "principal_refractive_indices": [1.443, 1.447, 1.449], "birefringence": 0.006, "reflectance_below_the_gap": 0.033, "electronic_polarisability_Å3_per_formula_unit": 21.4, "electronic_permittivity_tensor": [[2.09, 0, 0], [0, 2.08, 0], [0, 0, 2.1]], "born_charges_e": [{"site": "K1", "mean": 1.21, "tensor": [[1.33, -0.04, 0], [0.05, 1.33, 0], [0, 0, 0.97]]}, {"site": "K2", "mean": 1.21, "tensor": [[1.23, 0, 0], [0, 1.04, 0.05], [0, 0, 1.35]]}, {"site": "K3", "mean": 1.21, "tensor": [[1.04, 0, 0.06], [0, 1.24, 0], [0, 0, 1.35]]}, {"site": "V1", "mean": 3.18, "tensor": [[3.04, 0.21, 0], [-0.05, 3.26, 0], [0, 0, 3.24]]}, {"site": "V2", "mean": 3.2, "tensor": [[3.29, 0.02, 0], [-0.28, 3.02, 0], [0, 0, 3.28]]}, {"site": "V3", "mean": 3.28, "tensor": [[3.42, 0, 0], [0.47, 3.18, 0], [0, 0, 3.25]]}, {"site": "F1", "mean": -1.12, "tensor": [[-0.85, 0.03, 0], [0.04, -0.82, 0], [0, 0, -1.69]]}, {"site": "F2", "mean": -1.14, "tensor": [[-1.48, -0.76, 0], [-0.77, -1.33, 0], [0, 0, -0.62]]}, {"site": "F3", "mean": -1.11, "tensor": [[-1.36, 0.68, 0], [0.69, -1.36, 0], [0, 0, -0.6]]}, {"site": "F4", "mean": -1.12, "tensor": [[-0.9, -0.17, -0.24], [-0.17, -1.17, -0.4], [-0.25, -0.41, -1.29]]}, {"site": "F5", "mean": -1.12, "tensor": [[-1.16, 0.18, -0.41], [0.19, -0.91, 0.26], [-0.41, 0.26, -1.29]]}]}, "structure": {"cell": {"a": 10.7, "b": 10.734, "c": 11.714}, "sites": [["K", "4e", 0.25, 0.25, 0], ["K", "8g", 0.2117, 0, 0.25], ["K", "8h", 0, 0.2869, 0.25], ["V", "4c", 0, 0, 0], ["V", "4d", 0, 0.5, 0], ["V", "4f", 0.25, 0.75, 0], ["F", "8k", 0.25, 0.25, 0.3354], ["F", "8l", 0.0882, 0.6675, 0], ["F", "8l", 0.1682, 0.9168, 0], ["F", "16m", 0.0622, 0.1117, 0.1142], ["F", "16m", 0.1103, 0.4363, 0.114]], "relaxed_in": "r²SCAN+U (U = 1 eV on V)", "starting_structure": "a calculated one from the Materials Project"}, "ground_state": {"method": "r²SCAN+U", "program": "dft", "energy_above_hull_meV_per_atom": 0, "magnetic_order": "antiferromagnetic", "kind_of_order_is_decided_in_this_method": false}, "notes_on_the_results": {"notes": ["The remaining notes are on the crystal's structure and ground state.", "The crystal's relaxation began in space group P4/mnc with 44 atoms in the primitive cell, and didn't keep that symmetry.", "The magnetic order is undecided, since the lowest states are too close to rank with confidence."]}, "run_times": {"this_property": ["HSE06 single point (44 atoms, 8 k-points, spin-polarised): 47 min on 16 vCPUs (AMD EPYC).", "HSE06 DFPT permittivity and Born charges with their ground state (44 atoms, 8 k-points, further k-points of its own for the field's response, spin-polarised): 14 min on 32 vCPUs (AMD EPYC).", "Together these used 20 vCPU-hours."]}}